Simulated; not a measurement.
{"formula": "C12H8Cl2O9Pb2S2", "space_group": "P-1", "property": "orbital make-up of the electronic states", "method": {"name": "r²SCAN+rVV10, with Löwdin's projections of the states", "program": "our DFT code", "known_error": "In our tests on 61 crystals, our DFT code and VASP agreed within 0.05 eV on a centre and 1 point on a share nine times in ten, but another choice of orbitals often changes a share by 10 to 60% of itself, and typically moves a centre by 0.1 eV, or by 0.3 for an early metal's d and 0.7 for a metal's p."}, "notes": ["Our DFT code projects the states on free atoms' orbitals, made orthogonal by Löwdin's method, and our own script averages over energy, so counts and shares are approximate.", "A shell's centre is the mean energy of the middle 80% of its filled states, over all its element's atoms, and its marks are the means around their 10% and 90% points. Its count includes its share of the bonds, so a formally empty shell has one too.", "Energies are from the valence-band top, and states are counted down to −12 eV, or −17 for Pb 6s. A shell may have gaps between its marks, so its centre is a mean and needn't be a level. Weight in a distant band can pull a mark far out, and the centre too.", "The shares of the highest filled and the lowest empty state are means over any states that are degenerate with them. Those within 0.3 eV can differ, since a flatter band nearby can outweigh that state.", "The rest of the states lies in shells that aren't named, such as most elements' outer s, or in no orbital, as between the atoms.", "These states are calculated without spin–orbit coupling, which would split Pb 6p.", "The remaining notes are on the crystal's structure and ground state.", "The gap in r²SCAN+rVV10 is typically 20 to 30% too narrow, by our tests.", "With spin–orbit coupling a gap in r²SCAN+rVV10 is usually too narrow, so it needn't be nearer the real one than the gap without."], "caution": "Some of these results are doubtful; see the notes after them.", "values": {"filled_shells": {"Pb 6s": {"electrons_per_atom": 1.9, "centre_eV": -6.02, "lower_mark_eV": -9.4, "upper_mark_eV": -2.0}, "Pb 6p": {"electrons_per_atom": 0.9, "centre_eV": -4.8, "lower_mark_eV": -8.7, "upper_mark_eV": -1.2}, "H 1s": {"electrons_per_atom": 0.6, "centre_eV": -6.45, "lower_mark_eV": -10.0, "upper_mark_eV": -4.0}, "C 2p": {"electrons_per_atom": 2.7, "centre_eV": -5.12, "lower_mark_eV": -9.6, "upper_mark_eV": -1.1}, "O 2p": {"electrons_per_atom": 4.8, "centre_eV": -4.27, "lower_mark_eV": -8.2, "upper_mark_eV": -1.8}, "S 3p": {"electrons_per_atom": 1.4, "centre_eV": -7.55, "lower_mark_eV": -10.0, "upper_mark_eV": -5.0}, "Cl 3p": {"electrons_per_atom": 5.1, "centre_eV": -3.29, "lower_mark_eV": -6.6, "upper_mark_eV": -1.6}}, "shares_within_0.3_eV_of_the_valence_band_top_percent": {"C 2p": 57, "O 2p": 21, "Cl 3p": 16, "Pb 6p": 4, "Pb 6s": 2, "the rest": 1}, "shares_within_0.3_eV_of_the_conduction_band_bottom_percent": {"C 2p": 71, "Pb 6p": 13, "O 2p": 5, "S 3p": 3, "the rest": 8}, "shares_of_the_highest_filled_state_percent": {"C 2p": 54, "O 2p": 25, "Cl 3p": 13, "Pb 6p": 4, "Pb 6s": 3, "the rest": 1}, "shares_of_the_lowest_empty_state_percent": {"C 2p": 66, "Pb 6p": 18, "O 2p": 4, "S 3p": 3, "the rest": 9}}, "structure": {"cell": {"a": 7.096, "b": 10.47, "c": 12.307, "alpha": 93.69, "beta": 89.66, "gamma": 110.59}, "sites": [["Pb", "2i", 0.1793, 0.4002, 0.4603], ["Pb", "2i", 0.1998, 0.9329, 0.4284], ["H", "2i", 0.0975, 0.6672, 0.2128], ["H", "2i", 0.0766, 0.4003, 0.9659], ["H", "2i", 0.127, 0.2624, 0.0797], ["H", "2i", 0.2224, 0.2577, 0.269], ["H", "2i", 0.3909, 0.5985, 0.2841], ["H", "2i", 0.3986, 0.0946, 0.8853], ["H", "2i", 0.4942, 0.4909, 0.2745], ["H", "2i", 0.4934, 0.763, 0.8386], ["C", "2i", 0.0301, 0.1849, 0.1295], ["C", "2i", 0.0327, 0.426, 0.7981], ["C", "2i", 0.0351, 0.9162, 0.6947], ["C", "2i", 0.0828, 0.1831, 0.2374], ["C", "2i", 0.0989, 0.5063, 0.709], ["C", "2i", 0.13, 0.4642, 0.8984], ["C", "2i", 0.1442, 0.9142, 0.9142], ["C", "2i", 0.2079, 0.0166, 0.7433], ["C", "2i", 0.2641, 0.0161, 0.8514], ["C", "2i", 0.2694, 0.6271, 0.7264], ["C", "2i", 0.2948, 0.5857, 0.9133], ["C", "2i", 0.3654, 0.6685, 0.8279], ["O", "2i", 0.0163, 0.0839, 0.4096], ["O", "2i", 0.0071, 0.469, 0.6122], ["O", "2i", 0.2236, 0.2225, 0.6324], ["O", "2i", 0.2118, 0.7542, 0.5619], ["O", "2i", 0.3664, 0.501, 0.2903], ["O", "2i", 0.4121, 0.0782, 0.5667], ["O", "2i", 0.4333, 0.6237, 0.5394], ["O", "2i", 0.4575, 0.1616, 0.347], ["O", "2i", 0.4681, 0.7712, 0.2732], ["S", "2i", 0.3521, 0.1477, 0.6635], ["S", "2i", 0.3728, 0.7198, 0.6134], ["Cl", "2i", 0.2114, 0.9122, 0.0496], ["Cl", "2i", 0.4131, 0.6332, 0.0398]], "relaxed_in": "r²SCAN+rVV10", "starting_structure": "a measured one from the Crystallography Open Database"}, "ground_state": {"method": "r²SCAN+rVV10", "program": "our DFT code", "energy_above_hull_meV_per_atom": 245, "magnetic_order": "none"}, "notes_on_the_results": {"notes": ["What a shell has below the lowest energy that is counted, as in the 2s bands of N, O and F, is left out, so its count can be short. That limit may run through a band here, so the marks and centres of S 3p may depend on it.", "The remaining notes are on the crystal's structure and ground state.", "Its volume ends 5% smaller than in the measured structure from which it began. The calculation leaves out thermal and zero-point expansion.", "The ground state's band edges weren't searched for again with spin–orbit coupling, so its gap with that may be too wide."]}, "run_times": {"this_property": ["Our DFT code, r²SCAN+rVV10 single point with density of states (70 atoms, 36 k-points, 270-point k-mesh for the density of states): 5.9 min on 16 vCPUs (AMD EPYC)."]}}